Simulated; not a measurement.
{"material": "amorphous AlN", "defect": "interstitial Cu", "method": "These results are calculated by density functional theory, in the hybrid HSE06 unless a key names another functional. The film is modelled by 6 periodic cells, with no surface, which were chosen from 12 for a low energy and a wide gap. First the learned potential PET-MAD-S 1.6 quenched them from the melt at about 100 K/ps, with springs to keep hot anions from pairing. r²SCAN then aged each by keeping whichever of over 100 local disturbances lowered it, and r²SCAN+rVV10 relaxed it to zero stress. Plain r²SCAN then relaxed its atoms once more. Each site is a random hollow of a cell. The film only relaxes about the defect, and isn't melted or annealed with it, so an impurity that was there during growth may be bonded otherwise. The search can move the defect by a bond or more, and to another place at each charge. Our plane-wave PAW DFT code relaxed each charge at fixed volume and spin, first in r²SCAN (500 eV) from distorted starts and from the neighbouring charges' structures, and then in HSE06 (450 eV) from the best of those, and at some sites also from the bond that two holes make in the cell with nothing added, at the k-point (¼, ¼, ¼), with Γ too for the band edges. Spin–orbit coupling and zero-point motion are left out. Charged cells have Kumagai and Oba's correction, and vertical levels that of Gake et al., both in our own code, with the film's dielectric constants from perturbation theory in r²SCAN, at Γ in one to three of its cells. A carrier that is trapped away from the defect gets a point charge of its own, even in a neutral cell. Where such a neutral has one pair and no spin, the defect's point charge is shifted by the dipole of the ions' moves. With a distant carrier the correction is rough, and can be off by more than the error stated below.", "known_error": "In our tests, mostly on vacancies, H and main-group guests in oxides and nitrides, a site's thermodynamic level in HSE06 moved by 0.05 eV in VASP at the same structures (root mean square), by 0.2 in a cell four times as large, and by 0.2 with 60% more starts, which moved a mean of six sites by 0.1. Most hardly moved, and a few by 1 eV or more. Those starts moved HSE06's vertical levels by 0.4 eV, and formation energies in both HSE06 and r²SCAN by 0.2, apart from two sites in Si₃N₄. Where we compared them, HSE06's gaps of such cells lay from about 1.5 eV under measured ones (SiO₂ and AlN) to about 1 over (Nb₂O₅), so whether a level near an edge is in a real film's gap isn't settled.", "check_against_measurements": "We found no measured level of an identified defect in an amorphous nitride. In HSE06, eleven vertical levels in amorphous oxides were 0.9 eV from measured absorption, photoemission and detrapping energies (root mean square), which misses our bar of 0.6, though an absorption also has the attraction that these leave out. The error in a change was 1.2 eV, against 2.1 for predicting none. HSE06's thermodynamic levels in two silicate glasses failed against redox potentials in melts: under 80% of pairs were in order, and changes were worse than predicting none. A melt compensates each charge and these cells don't, and the errors follow the defect's charge, by about 1 eV for each unit.", "definitions": "A level is the Fermi level at which two relaxed charges are equal in energy, whatever barrier lies between them. A vertical level keeps the atoms of its first charge, and has no attraction between electron and hole. Each method's edges are its own highest filled and lowest empty levels of the same cell with nothing added. They can be tail states, and they and the film's own traps can lie on the miscoordinated atoms that a fast quench leaves. U is the level at which a charge gains an electron less that at which it loses one. It is given only at sites where every carrier is on or beside the defect, and the spin on the Cu changes in both steps with no bond between anions made or broken, so its mean needn't be the difference of the mean levels. A carrier counts as spread if under about half of it lies in a sphere of 15 atoms' volume. So small a cell can't hold a shallow, hydrogen-like state. A state with no unpaired electron is spin-restricted. Each method has its own state of each charge, which is the lowest that it found before any correction, except that one with a spread carrier has to be 0.7 eV lower to count, and one with a carrier trapped elsewhere 0.5 eV. Charges that weren't tried can be lower, as the film itself can trap further carriers. A bond is any contact within 0.45 Å of the covalent radii's sum that no third atom bridges at over 80°. But two cations, or two anions, that have two N or O neighbours in common count as bonded only if they share a filled orbital near the gap. Formation energies have the Fermi level at the method's own valence edge, and exchange atoms with fcc Cu. They leave out what the glass itself gained, where undoing the defect shows a gain. If the Cu held all the change, its formal valence would be the charge. An atom's spin or share is that in its Voronoi cell. Where a state lists contacts between the film's cations, two that have an N or O neighbour in common appear only if they share a filled orbital near the gap. A real bond can be missing from that list.", "charges_tried": ["+3", "+2", "+1", "0", "−1"], "site": "5 of 6", "place_angstrom": [5.42, 5.14, 2.73], "the_host_cells_atoms_by_number_of_bonds_in_r2scan": {"Al": {"3": 2, "4": 50, "5": 2}, "N": {"3": 3, "4": 48, "5": 3}}, "structure_before_relaxing_made_from_the_r2scan_host": {"lattice_angstrom": [[10.479, -0.015, 0.032], [-0.015, 10.631, 0.062], [0.032, 0.062, 10.522]], "positions_angstrom": {"Al1": [3.15, 1.69, 5.89], "Al2": [1.75, 6.84, 5.74], "Al3": [10.29, 4.78, 3.6], "Al4": [6.52, 10.63, 10.24], "Al5": [8.08, 7.09, 2.48], "Al6": [2.25, 2.77, 8.8], "Al7": [0.48, 4.71, 6.62], "Al8": [5.97, 8.87, 3.47], "Al9": [9.98, 8.97, 7.02], "Al10": [8.47, 1.55, 9.95], "Al11": [3.83, 9.45, 5.52], "Al12": [2.97, 8.74, 2.9], "Al13": [4.85, 1.46, 7.86], "Al14": [4.55, 6.6, 1.9], "Al15": [8.0, 0.51, 7.07], "Al16": [7.97, 5.59, 5.41], "Al17": [8.32, 9.63, 1.28], "Al18": [0.63, 9.84, 2.33], "Al19": [9.01, 6.24, 8.34], "Al20": [2.17, 10.35, 8.19], "Al21": [5.87, 0.84, 5.16], "Al22": [10.29, 8.22, 10.36], "Al23": [2.81, 4.69, 3.76], "Al24": [1.4, 5.69, 9.27], "Al25": [7.61, 2.98, 6.95], "Al26": [4.69, 9.55, 8.3], "Al27": [9.5, 5.53, 0.59], "Al28": [3.67, 4.59, 6.86], "Al29": [9.61, 3.19, 1.52], "Al30": [6.46, 1.45, 2.33], "Al31": [1.29, 6.65, 1.68], "Al32": [5.45, 3.51, 4.5], "Al33": [6.77, 8.62, 6.18], "Al34": [7.8, 8.93, 8.92], "Al35": [0.27, 1.67, 6.6], "Al36": [8.44, 10.18, 4.32], "Al37": [1.11, 10.14, 5.19], "Al38": [10.3, 7.6, 4.13], "Al39": [8.29, 2.49, 4.54], "Al40": [2.15, 4.25, 1.29], "Al41": [4.29, 5.2, 9.83], "Al42": [3.2, 1.28, 3.08], "Al43": [3.3, 7.14, 7.7], "Al44": [6.4, 7.1, 0.09], "Al45": [0.46, 1.57, 3.57], "Al46": [6.67, 4.56, 1.71], "Al47": [0.76, 0.87, 0.32], "Al48": [4.6, 3.0, 1.59], "Al49": [9.87, 3.48, 9.01], "Al50": [4.78, 6.69, 4.98], "Al51": [6.12, 6.61, 7.74], "Al52": [3.08, 8.1, 10.41], "Al53": [7.17, 4.3, 9.81], "Al54": [3.65, 0.27, 0.32], "N55": [0.52, 8.19, 5.66], "N56": [8.35, 9.56, 6.15], "N57": [5.46, 4.02, 0.19], "N58": [6.38, 1.46, 6.85], "N59": [1.44, 0.96, 2.08], "N60": [7.03, 8.83, 0.12], "N61": [2.55, 4.32, 9.96], "N62": [4.51, 6.86, 0.05], "N63": [4.45, 1.88, 4.63], "N64": [1.21, 5.18, 4.79], "N65": [0.7, 3.12, 7.72], "N66": [4.61, 1.12, 1.71], "N67": [10.1, 2.3, 10.51], "N68": [3.46, 7.63, 5.92], "N69": [1.12, 8.05, 2.85], "N70": [10.17, 9.85, 0.72], "N71": [7.52, 0.82, 0.94], "N72": [9.23, 7.23, 1.07], "N73": [8.23, 4.23, 0.87], "N74": [10.2, 10.42, 3.93], "N75": [2.76, 10.07, 4.18], "N76": [8.03, 3.07, 8.78], "N77": [2.99, 3.21, 2.56], "N78": [7.16, 3.85, 5.32], "N79": [7.3, 1.01, 3.95], "N80": [6.04, 3.28, 2.76], "N81": [4.96, 0.36, 9.4], "N82": [1.91, 5.82, 7.39], "N83": [6.17, 8.52, 7.93], "N84": [3.09, 8.7, 8.66], "N85": [1.46, 1.66, 5.15], "N86": [6.47, 6.35, 1.88], "N87": [8.98, 1.88, 6.21], "N88": [9.02, 6.21, 3.88], "N89": [6.53, 6.78, 5.82], "N90": [3.71, 0.08, 6.93], "N91": [3.1, 9.31, 1.16], "N92": [3.58, 2.82, 7.44], "N93": [2.9, 5.79, 2.19], "N94": [2.22, 0.99, 9.6], "N95": [9.24, 5.37, 6.74], "N96": [5.63, 9.62, 5.1], "N97": [1.43, 7.2, 10.4], "N98": [7.24, 6.08, 9.14], "N99": [9.44, 8.08, 8.59], "N100": [7.76, 8.91, 3.01], "N101": [4.2, 4.88, 5.02], "N102": [8.02, 0.14, 8.86], "N103": [0.66, 10.47, 7.12], "N104": [4.56, 7.74, 3.34], "N105": [0.38, 4.84, 1.72], "N106": [4.53, 5.74, 8.02], "N107": [10.12, 5.24, 9.42], "N108": [9.69, 2.97, 3.39], "Cu109": [5.42, 5.14, 2.73]}}, "gap_in_hse06_ev": 3.39, "gap_in_r2scan_ev": 2.66, "levels": [{"charges": "+3/+2", "above_valence_edge_in_hse06_ev": null, "below_conduction_edge_in_hse06_ev": null, "notes_on_hse06": ["Here there is no value, as our model of point charges can't reliably place the carriers of charge +3."]}, {"charges": "+2/+1", "above_valence_edge_in_hse06_ev": 0.23, "below_conduction_edge_in_hse06_ev": 3.16, "above_valence_edge_in_r2scan_ev": -0.28, "notes_on_hse06": ["Here a carrier lies mainly on the film's atoms beyond the defect's first neighbours at charge +2, in a trap that the film has anyway or that the defect made."]}, {"charges": "+1/0", "above_valence_edge_in_hse06_ev": 2.63, "below_conduction_edge_in_hse06_ev": 0.76, "above_valence_edge_in_r2scan_ev": 2.0, "notes_on_hse06": ["Here a carrier lies mainly on the film's atoms beyond the defect's first neighbours at charge 0, in a trap that the film has anyway or that the defect made."]}, {"charges": "0/−1", "above_valence_edge_in_hse06_ev": 3.13, "below_conduction_edge_in_hse06_ev": 0.26, "above_valence_edge_in_r2scan_ev": 2.47, "notes_on_hse06": ["Here a carrier lies mainly on the film's atoms beyond the defect's first neighbours at charge 0, in a trap that the film has anyway or that the defect made."]}, {"charges": "+3/+1", "above_valence_edge_in_hse06_ev": null, "below_conduction_edge_in_hse06_ev": null, "notes_on_hse06": ["Here there is no value, as our model of point charges can't reliably place the carriers of charge +3."]}], "vertical_levels": [{"from_charge": "−1", "to_charge": "0", "above_valence_edge_in_hse06_ev": 0.89, "below_conduction_edge_in_hse06_ev": 2.5}], "states_in_hse06": [{"charge": "+3", "unpaired_electrons": 0, "carriers": "some trapped elsewhere in the film", "lowest_of_the_charges_tried_at_fermi_levels": "unknown, as one charge has no reliable energy", "bonds_of_the_added_Cu": "N at 1.95, N at 2.05, Al at 2.35, N at 2.41, Al at 2.88, Al at 2.90 Å", "new_bonds_between_anions": ["N59–N77 at 1.57 Å"], "trapped_pairs": [{"what": "two holes, in a new bond", "mainly_on": [{"atom": "N59", "from_the_added_atom_angstrom": 6.6, "bonds": "N at 1.57, Al at 1.90, Al at 1.95, Al at 2.30 Å"}, {"atom": "N77", "from_the_added_atom_angstrom": 5.2, "bonds": "N at 1.57, Al at 1.82, Al at 2.02, Al at 2.20 Å"}]}], "other_minima": [{"uncorrected_energy_over_this_in_hse06_ev": 0.09, "unpaired_electrons": 0}, {"uncorrected_energy_over_this_in_hse06_ev": 0.92, "unpaired_electrons": 2}, {"uncorrected_energy_over_this_in_hse06_ev": 2.46, "unpaired_electrons": 2}], "unpaired_electrons_tried_in_either_method": [0, 2], "starts": {"HSE06": 6, "r²SCAN": 16}, "largest_force_ev_per_angstrom": 0.016, "relaxed_positions_of_atoms_that_moved_over_0.15_angstrom": {"Al18": [0.63, 9.53, 2.26], "Al23": [2.67, 4.63, 3.77], "Al38": [10.39, 7.31, 4.23], "Al40": [2.04, 4.24, 1.16], "Al42": [3.39, 1.01, 3.22], "Al50": [4.62, 6.69, 5.01], "N59": [1.84, 1.65, 2.22], "N69": [1.14, 7.87, 2.93], "N74": [10.35, 10.5, 3.74], "N77": [2.66, 2.98, 2.32], "N80": [5.89, 3.29, 2.75], "N91": [2.76, 9.42, 1.25], "N93": [2.91, 5.6, 2.17], "Cu109": [6.55, 6.05, 3.83]}}, {"charge": "+2", "unpaired_electrons": 1, "carriers": "some trapped elsewhere in the film", "lowest_of_the_charges_tried_at_fermi_levels": "unknown, as one charge has no reliable energy", "formation_energy_in_r2scan_ev": 2.09, "correction_included_in_hse06_ev": 1.12, "bonds_of_the_added_Cu": "N at 2.01, N at 2.27, N at 2.32, Al at 2.44, Al at 2.49, Al at 2.54 Å", "atoms_with_most_spin": [{"atom": "N91", "spin": 0.82, "from_the_added_atom_angstrom": 5.7, "bonds": "Al at 1.87, Al at 1.93, Al at 1.94 Å"}], "other_minima": [{"uncorrected_energy_over_this_in_hse06_ev": 1.43, "unpaired_electrons": 1}], "unpaired_electrons_tried_in_either_method": [1], "starts": {"HSE06": 2, "r²SCAN": 18}, "largest_force_ev_per_angstrom": 0.045, "relaxed_positions_of_atoms_that_moved_over_0.15_angstrom": {"Al16": [8.11, 5.62, 5.52], "Cu109": [6.54, 5.62, 3.83]}}, {"charge": "+1", "unpaired_electrons": 0, "carriers": "on or beside the defect", "lowest_of_the_charges_tried_at_fermi_levels": "unknown, as one charge has no reliable energy", "formation_energy_in_r2scan_ev": 1.81, "correction_included_in_hse06_ev": 0.39, "bonds_of_the_added_Cu": "N at 2.01, N at 2.26, N at 2.36, Al at 2.43, Al at 2.56 Å", "unpaired_electrons_tried_in_either_method": [0, 2], "starts": {"HSE06": 1, "r²SCAN": 13}, "largest_force_ev_per_angstrom": 0.035, "relaxed_positions_of_atoms_that_moved_over_0.15_angstrom": {"Al16": [8.11, 5.62, 5.52], "Cu109": [6.53, 5.65, 3.83]}}, {"charge": "0", "unpaired_electrons": 1, "carriers": "some trapped elsewhere in the film", "lowest_of_the_charges_tried_at_fermi_levels": "unknown, as one charge has no reliable energy", "formation_energy_in_r2scan_ev": 3.81, "correction_included_in_hse06_ev": 0.04, "bonds_of_the_added_Cu": "N at 1.95, N at 2.03, Al at 2.31, Al at 2.35, Al at 2.40, Al at 2.93 Å", "atoms_with_most_spin": [{"atom": "Al8", "spin": 0.47, "from_the_added_atom_angstrom": 3.1, "bonds": "N at 1.89, N at 1.91, N at 1.98 Å"}, {"atom": "Al30", "spin": 0.1, "from_the_added_atom_angstrom": 5.0, "bonds": "N at 1.88, N at 1.91, N at 1.96, N at 2.00 Å"}], "other_minima": [{"uncorrected_energy_over_this_in_hse06_ev": 0.58, "unpaired_electrons": 1, "carriers": "on or beside the defect"}], "unpaired_electrons_tried_in_either_method": [1], "starts": {"HSE06": 4, "r²SCAN": 13}, "largest_force_ev_per_angstrom": 0.037, "relaxed_positions_of_atoms_that_moved_over_0.15_angstrom": {"Al8": [5.92, 9.12, 3.31], "Al16": [8.09, 5.54, 5.5], "Al30": [6.36, 1.32, 2.34], "Al50": [4.63, 6.76, 5.0], "Cu109": [6.53, 6.14, 3.85]}}, {"charge": "−1", "unpaired_electrons": 0, "carriers": "on or beside the defect", "lowest_of_the_charges_tried_at_fermi_levels": "unknown, as one charge has no reliable energy", "formation_energy_in_r2scan_ev": 6.28, "correction_included_in_hse06_ev": -0.06, "bonds_of_the_added_Cu": "N at 1.96, Al at 2.22, Al at 2.26, Al at 2.42, Al at 2.44, Al at 2.92 Å", "other_minima": [{"uncorrected_energy_over_this_in_hse06_ev": 0.34, "unpaired_electrons": 0}], "unpaired_electrons_tried_in_either_method": [0], "starts": {"HSE06": 2, "r²SCAN": 16}, "largest_force_ev_per_angstrom": 0.021, "relaxed_positions_of_atoms_that_moved_over_0.15_angstrom": {"Al7": [0.73, 4.49, 6.6], "Al8": [6.04, 8.48, 3.68], "Al12": [2.9, 8.88, 2.8], "Al16": [8.42, 5.39, 5.62], "Al19": [8.93, 6.23, 8.21], "Al33": [6.88, 8.54, 6.27], "Al38": [10.22, 7.72, 4.07], "Al49": [9.84, 3.55, 8.85], "Al50": [4.37, 6.73, 4.67], "Al51": [6.25, 6.61, 7.92], "N65": [0.8, 2.99, 7.76], "N68": [3.32, 7.66, 5.86], "N89": [7.57, 6.73, 6.63], "N91": [2.97, 9.39, 1.05], "N95": [9.48, 4.87, 6.94], "N98": [7.27, 6.07, 9.35], "N104": [4.38, 7.88, 3.17], "Cu109": [6.56, 6.5, 4.96]}}]}